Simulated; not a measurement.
{"series": "Core levels of the products of the adsorption of aldehydes and ketones on amorphous Si₃N₄ with 4.3 NH₂ and 4.3 NH per nm²", "what_changes": "the groups on the carbonyl", "about": "These values are gathered from the members' own records, and the series may have further members that aren't given here. A pair of members is compared in the methods that have both. The methods disagree on it if two put it in opposite orders, each by more than any stated margin, and it's otherwise too close to tell if one is within that margin. Signs are counted likewise. A percentage is null where the mean size is within the margin. Agreement between methods doesn't show that they're right.", "quantities": [{"quantity": "O 1s binding energy from the clean face's vacuum level, in eV", "methods_and_checks": ["Plane-wave PAW DFT in VASP 6.6.1, as the difference of total energies with and without a core hole, corrected on a surface for the hole's periodic images. Each functional takes the same structure, which r²SCAN+rVV10 in our DFT code relaxed, mostly from a learned potential's proposal. Each element's binding energies are tied to one measured line, so the functionals' agreement on their size shows little, and it's their changes between members that test them. The runs have a frozen core, and on our test molecules r²SCAN's 2p shifts of Al, Si, P and S were on average 6 to 7% larger than all-electron PySCF's, by up to 0.6 eV, and some metals' were off by as large a share or more. A small shift whose initial- and final-state parts nearly cancel can be off by a larger one. A member with unlike atoms of an element gives the sort that its note names. Unless the quantity names an element, that atom can be of another element from one member to the next, as the one that binds comes first. Outside metals each face has its own zero, its vacuum level, so a change of binding energy between faces includes that of their potentials, and spectra wouldn't show it as it stands. Members can differ in their site and coverage, and their own records have the known errors."], "members": [{"member": "MeCHO", "note": "1s of O in C2H4O, bonded to C, and to Si of the surface; its sort is unchecked against measurements", "r²SCAN": 535.35, "HSE06": 535.33, "PBEsol": 535.44}, {"member": "butanal", "note": "1s of O in C4H8O, bonded to C, and to Si of the surface; its sort is unchecked against measurements", "r²SCAN": 535.31, "HSE06": 535.28, "PBEsol": 535.4}, {"member": "benzaldehyde", "note": "1s of O in C7H6O, bonded to C, and to Si of the surface; its sort is unchecked against measurements", "r²SCAN": 536.52, "HSE06": 536.51, "PBEsol": 536.56}], "agreement": {"margin": 0.1, "all methods": {"on_each_member's_sign": {"agree": 3, "disagree": 0}, "on_each_pair's_order": {"agree": 2, "disagree": 0, "too_close_to_tell": 1}}, "HSE06 against r²SCAN": {"on_each_member's_sign": {"agree": 3, "disagree": 0}, "on_each_pair's_order": {"agree": 2, "disagree": 0, "too_close_to_tell": 1}, "mean_difference": -0.02, "mean_absolute_difference_as_percent_of_the_mean_size": 0.0, "mean_absolute_difference_in_changes_between_members_as_percent_of_their_mean_size": 1.7}, "PBEsol against r²SCAN": {"on_each_member's_sign": {"agree": 3, "disagree": 0}, "on_each_pair's_order": {"agree": 2, "disagree": 0, "too_close_to_tell": 1}, "mean_difference": 0.0733, "mean_absolute_difference_as_percent_of_the_mean_size": 0.0, "mean_absolute_difference_in_changes_between_members_as_percent_of_their_mean_size": 4.1}}}, {"quantity": "shift of the named atom's line from the free molecule's, in eV", "methods_and_checks": ["Plane-wave PAW DFT in VASP 6.6.1, as the difference of total energies with and without a core hole, corrected on a surface for the hole's periodic images. Each functional takes the same structure, which r²SCAN+rVV10 in our DFT code relaxed, mostly from a learned potential's proposal. Each element's binding energies are tied to one measured line, so the functionals' agreement on their size shows little, and it's their changes between members that test them. The runs have a frozen core, and on our test molecules r²SCAN's 2p shifts of Al, Si, P and S were on average 6 to 7% larger than all-electron PySCF's, by up to 0.6 eV, and some metals' were off by as large a share or more. A small shift whose initial- and final-state parts nearly cancel can be off by a larger one. A member with unlike atoms of an element gives the sort that its note names. Unless the quantity names an element, that atom can be of another element from one member to the next, as the one that binds comes first. Outside metals each face has its own zero, its vacuum level, so a change of binding energy between faces includes that of their potentials, and spectra wouldn't show it as it stands. Members can differ in their site and coverage, and their own records have the known errors."], "members": [{"member": "MeCHO", "note": "1s of O in C2H4O, bonded to C, and to Si of the surface; counted from free MeCHO's O bonded to C; its sort is unchecked against measurements", "r²SCAN": -3.1, "HSE06": -3.13, "PBEsol": -3.12}, {"member": "butanal", "note": "1s of O in C4H8O, bonded to C, and to Si of the surface; counted from free butanal's O bonded to C; its sort is unchecked against measurements", "r²SCAN": -2.89, "HSE06": -2.92, "PBEsol": -2.89}, {"member": "benzaldehyde", "note": "1s of O in C7H6O, bonded to C, and to Si of the surface; counted from free benzaldehyde's O bonded to C; its sort is unchecked against measurements", "r²SCAN": -0.88, "HSE06": -0.89, "PBEsol": -0.93}], "agreement": {"margin": 0.1, "all methods": {"on_each_member's_sign": {"agree": 3, "disagree": 0}, "on_each_pair's_order": {"agree": 3, "disagree": 0}}, "HSE06 against r²SCAN": {"on_each_member's_sign": {"agree": 3, "disagree": 0}, "on_each_pair's_order": {"agree": 3, "disagree": 0}, "mean_difference": -0.0233, "mean_absolute_difference_as_percent_of_the_mean_size": 1.0, "mean_absolute_difference_in_changes_between_members_as_percent_of_their_mean_size": 0.9}, "PBEsol against r²SCAN": {"on_each_member's_sign": {"agree": 3, "disagree": 0}, "on_each_pair's_order": {"agree": 3, "disagree": 0}, "mean_difference": -0.0233, "mean_absolute_difference_as_percent_of_the_mean_size": 1.0, "mean_absolute_difference_in_changes_between_members_as_percent_of_their_mean_size": 2.3}}}, {"quantity": "C 1s binding energy from the clean face's vacuum level, in eV", "methods_and_checks": ["Plane-wave PAW DFT in VASP 6.6.1, as the difference of total energies with and without a core hole, corrected on a surface for the hole's periodic images. Each functional takes the same structure, which r²SCAN+rVV10 in our DFT code relaxed, mostly from a learned potential's proposal. Each element's binding energies are tied to one measured line, so the functionals' agreement on their size shows little, and it's their changes between members that test them. The runs have a frozen core, and on our test molecules r²SCAN's 2p shifts of Al, Si, P and S were on average 6 to 7% larger than all-electron PySCF's, by up to 0.6 eV, and some metals' were off by as large a share or more. A small shift whose initial- and final-state parts nearly cancel can be off by a larger one. A member with unlike atoms of an element gives the sort that its note names. Unless the quantity names an element, that atom can be of another element from one member to the next, as the one that binds comes first. Outside metals each face has its own zero, its vacuum level, so a change of binding energy between faces includes that of their potentials, and spectra wouldn't show it as it stands. Members can differ in their site and coverage, and their own records have the known errors."], "members": [{"member": "MeCHO", "note": "1s of C in C2H4O, bonded to H, O and C, and to N of the surface; its sort is unchecked against measurements", "r²SCAN": 291.08, "HSE06": 291.16, "PBEsol": 291.06}, {"member": "butanal", "note": "1s of C in C4H8O, bonded to H, O and C, and to N of the surface; its sort is unchecked against measurements", "r²SCAN": 290.94, "HSE06": 291.02, "PBEsol": 290.92}, {"member": "benzaldehyde", "note": "1s of C in C7H6O, bonded to H, O and C, and to N of the surface; its sort is unchecked against measurements", "r²SCAN": 291.93, "HSE06": 292.03, "PBEsol": 291.84}], "agreement": {"margin": 0.1, "all methods": {"on_each_member's_sign": {"agree": 3, "disagree": 0}, "on_each_pair's_order": {"agree": 3, "disagree": 0}}, "HSE06 against r²SCAN": {"on_each_member's_sign": {"agree": 3, "disagree": 0}, "on_each_pair's_order": {"agree": 3, "disagree": 0}, "mean_difference": 0.0867, "mean_absolute_difference_as_percent_of_the_mean_size": 0.0, "mean_absolute_difference_in_changes_between_members_as_percent_of_their_mean_size": 2.0}, "PBEsol against r²SCAN": {"on_each_member's_sign": {"agree": 3, "disagree": 0}, "on_each_pair's_order": {"agree": 3, "disagree": 0}, "mean_difference": -0.0433, "mean_absolute_difference_as_percent_of_the_mean_size": 0.0, "mean_absolute_difference_in_changes_between_members_as_percent_of_their_mean_size": 7.1}}}, {"quantity": "shift from the substrate's own line, of a surface atom that the species has changed, in eV", "methods_and_checks": ["Plane-wave PAW DFT in VASP 6.6.1, as the difference of total energies with and without a core hole, corrected on a surface for the hole's periodic images. Each functional takes the same structure, which r²SCAN+rVV10 in our DFT code relaxed, mostly from a learned potential's proposal. Each element's binding energies are tied to one measured line, so the functionals' agreement on their size shows little, and it's their changes between members that test them. The runs have a frozen core, and on our test molecules r²SCAN's 2p shifts of Al, Si, P and S were on average 6 to 7% larger than all-electron PySCF's, by up to 0.6 eV, and some metals' were off by as large a share or more. A small shift whose initial- and final-state parts nearly cancel can be off by a larger one. A member with unlike atoms of an element gives the sort that its note names. Unless the quantity names an element, that atom can be of another element from one member to the next, as the one that binds comes first. Outside metals each face has its own zero, its vacuum level, so a change of binding energy between faces includes that of their potentials, and spectra wouldn't show it as it stands. Members can differ in their site and coverage, and their own records have the known errors."], "members": [{"member": "MeCHO", "note": "2p3/2 of surface Si bonded to 3 N, and to O of the species; its sort is unchecked against measurements", "r²SCAN": 0.0, "HSE06": 0.0, "PBEsol": 0.0}, {"member": "butanal", "note": "2p3/2 of surface Si bonded to 3 N, and to O of the species; its sort is unchecked against measurements", "r²SCAN": -0.02, "HSE06": -0.02, "PBEsol": -0.01}, {"member": "benzaldehyde", "note": "2p3/2 of surface Si bonded to 3 N, and to O of the species; its sort is unchecked against measurements", "r²SCAN": 0.22, "HSE06": 0.22, "PBEsol": 0.19}], "agreement": {"margin": 0.1, "all methods": {"on_each_member's_sign": {"agree": 1, "disagree": 0, "too_close_to_tell": 2}, "on_each_pair's_order": {"agree": 2, "disagree": 0, "too_close_to_tell": 1}}, "HSE06 against r²SCAN": {"on_each_member's_sign": {"agree": 1, "disagree": 0, "too_close_to_tell": 2}, "on_each_pair's_order": {"agree": 2, "disagree": 0, "too_close_to_tell": 1}, "mean_difference": 0.0, "mean_absolute_difference_as_percent_of_the_mean_size": null, "mean_absolute_difference_in_changes_between_members_as_percent_of_their_mean_size": 0.0}, "PBEsol against r²SCAN": {"on_each_member's_sign": {"agree": 1, "disagree": 0, "too_close_to_tell": 2}, "on_each_pair's_order": {"agree": 2, "disagree": 0, "too_close_to_tell": 1}, "mean_difference": -0.00667, "mean_absolute_difference_as_percent_of_the_mean_size": null, "mean_absolute_difference_in_changes_between_members_as_percent_of_their_mean_size": 16.7}}}]}